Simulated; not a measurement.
{"material": "amorphous Ti₀.₆Sc₀.₄O₁.₈ on InAs", "family": "amorphous insulators on silicon, germanium and other cubic channels", "design": {"channel": "InAs", "host": "Ti", "guest": "Sc", "share": 0.4, "nitrogen": 0}, "what": "band alignment of amorphous Ti₀.₆Sc₀.₄O₁.₈ and InAs(001), as the mean of 10 stacks", "method": "A stack is periodic, with two abrupt interfaces on InAs(001), and has no native oxide, interlayer, hydrogen or fixed charge. Both of the channel's faces end in In. The insulator has just enough extra anions to take the electrons of the faces' cut bonds. The insulator was melted and quenched between the faces by the learned potential PET-MAD, with every mass set to 25 u, under restraints that keep the channel whole, its back bonds free of anions, the anions apart and the film unpolarised. Then r²SCAN relaxed it for up to about eight steps at one k-point, with the channel's inner planes held, and lined up the two sides by the potentials at their atoms. The insulator's edges are medians over 6 cells of the glass alone, which PET-MAD quenched and r²SCAN relaxed. They are from PBE0 with 1/ε∞ of exact exchange, in one snapshot of PET-MAD's zero-point and 300 K vibrations. The channel's edges are HSE06's at r²SCAN's lattice, with the valence edge raised as spin–orbit coupling raises r²SCAN's. The code is our DFT code, but for the channel's lattice and spin–orbit shift and the glass's ε∞, which are VASP's. The optical permittivity is from r²SCAN in VASP.", "check_against_measurements": {"summary": "This method failed its check, against internal photoemission from one group on 12 channels and photoemission from seven groups on silicon. Between channels, a change in the insulator's conduction edge over the channel's valence edge was 0.68 eV off (root mean square), where 0.5 was allowed and predicting no change gives 0.70. A change of insulator was 0.69 eV off for electrons, against 0.64, and 0.87 for holes, against 0.92. Without silica, both were about twice as far off as predicting no change. Against internal photoemission, the conduction edges of insulators other than silica lay 0.5 eV too low on silicon, on average, and 0.5 eV too high on germanium. Barriers for holes were 0.7 eV too high on average, and Al₂O₃'s and HfO₂'s on silicon 0.9 to 2.3 eV too high. Nine of the alloy channels weren't compared, SiGe among them. The channel's gap, which the barrier for electrons subtracts, is unchecked, as are the density, the permittivity and the bonds.", "properties": {}}, "caveats": ["The potential feels no long-range field, and it sets where the ions near the interface end up, and so the interface's dipole. Melting eight pairs again in r²SCAN moved their mean barriers by up to 0.7 eV, and the standard errors leave that out.", "A stack has a gap if r²SCAN gives it over 0.3 eV at its one k-point. The others are averaged in, and the mean is unsound if they are the majority.", "By our own rule, a cell is partly crystallised if its cations' strongest Bragg peak is over half a perfect crystal's. Glassy ones have 0.15 to 0.4 of it, and some lie between.", "The hybrid's gaps of these glasses can miss those of real films by about 2 eV either way. Silica's is 9.9 eV against a measured 8.9 (Afanas'ev and Stesmans, 2000)."], "percent_of_stacks_with_a_gap": 100.0, "channel_gap_ev": 0.236, "values": {"electron_barrier_ev": 2.243, "hole_barrier_ev": 2.469, "insulator_gap_ev": 4.948, "density_g_cm3": 3.397, "optical_permittivity": 4.338}, "standard_errors_of_sampling": {"electron_barrier_ev": 0.103, "hole_barrier_ev": 0.104, "insulator_gap_ev": 0.106, "density_g_cm3": 0.076, "optical_permittivity": 0.107}, "standard_deviation_between_stacks_ev": 0.269, "with_the_glass_edges_from": {"r2scan": {"electron_barrier_ev": 1.545, "hole_barrier_ev": 1.677}, "hse06": {"electron_barrier_ev": 2.07, "hole_barrier_ev": 2.329}, "dielectric_dependent_pbe0_at_rest": {"electron_barrier_ev": 2.383, "hole_barrier_ev": 2.596}}, "partly_crystallised_but_counted_with_the_rest": {"stacks": "0 of 10", "cells_of_the_glass": "0 of 6"}, "definitions": "The barrier for holes is the channel's valence edge less the insulator's, and that for electrons is the insulator's conduction edge less the channel's. By our own rule, the glass's valence edge passes over one filled level for every 20 anions, which in oxides usually puts it 0.2 to 0.7 eV under the highest, and with nitrogen can put it further. Its conduction edge passes over up to as many empty levels that are spread over fewer than ten atoms.", "run_times": ["r²SCAN and HSE06 on the channel's crystal in our DFT code (8 atoms): 52 s on 16 vCPUs (AMD EPYC).", "melt, quench and vibrations of the glass with PET-MAD, 6 runs (112 atoms): 1,436 to 2,249 s each on 4 vCPUs (AMD EPYC, Intel Xeon).", "r²SCAN relaxation of the glass in our DFT code, 6 runs (112 atoms): 162 to 376 s each on 16 vCPUs (AMD EPYC, Intel Xeon).", "levels of the glass in our DFT code, once with HSE06 and twice with dielectric-dependent PBE0, 6 runs (112 atoms): 349 to 673 s each on 16 vCPUs (AMD EPYC, Intel Xeon).", "melt and quench of the insulator on the channel with PET-MAD, 10 runs (254 atoms): 807 to 1,622 s each on 16 vCPUs (AMD EPYC, Intel Xeon).", "r²SCAN relaxation of the stack in our DFT code, 10 runs (254 atoms): 302 to 685 s each on 16 vCPUs (AMD EPYC, Intel Xeon)."]}